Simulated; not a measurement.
{"formula": "ZrTeS", "space_group": "P6_3mc", "property": "Bader charges", "method": {"name": "r²SCAN+rVV10, with Bader's analysis of the density", "program": "our DFT code", "known_error": "In our tests on over 100 crystals, our DFT code's and VASP's mean charges of an element differed by 0.01 e in the median, and by about 0.3 e at most, in perchlorates, where our DFT code's match a calculation with all the electrons."}, "notes": ["A Bader charge is not an oxidation state: in a salt it's usually smaller, and in an alloy it also counts how the atoms share the space.", "Our own script averages the atoms' charges, and gives any maximum of the density on a bond between two like atoms of a non-metal or metalloid to those atoms.", "Electrons between the atoms, as in an electride, count as an atom's unless the density has a maximum there.", "The values leave out spin–orbit coupling."], "caution": "The crystal's structure or ground state is in some doubt; see the notes after the results.", "structure": {"cell": {"a": 3.833, "c": 12.849}, "sites": [["Zr", "2b", "1/3", "2/3", 0], ["Te", "2a", 0, 0, 0.1478], ["S", "2b", "1/3", "2/3", 0.4]], "relaxed_in": "r²SCAN+rVV10", "starting_structure": "a calculated one from the Open Quantum Materials Database"}, "values": {"mean_charges_e": {"Zr": 1.96, "Te": -0.81, "S": -1.15}, "mean_basin_volumes_Å3": {"Zr": 13.7, "Te": 38.2, "S": 29.8}}, "ground_state": {"method": "r²SCAN+rVV10", "program": "our DFT code", "energy_above_hull_meV_per_atom": 10, "magnetic_order": "none"}, "notes_on_the_results": {"notes": ["The remaining notes are on the crystal's structure and ground state.", "The crystal's relaxation began in space group Cmc2_1 with 6 atoms in the primitive cell, and ended within 0.03 Å of the higher symmetry of space group P6_3mc.", "The ground state's bands, in r²SCAN+rVV10, touch or overlap only slightly, and that functional can close a real gap.", "Spin–orbit coupling takes the ground state's density of states at the Fermi level from 0.04 to 0.14 per eV per atom."]}, "run_times": {"this_property": ["Our DFT code, r²SCAN+rVV10 single point with Bader charges (6 atoms, 540 k-points): 28 s on 4 vCPUs (AMD EPYC)."]}}